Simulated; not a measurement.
{"title": "Solution and diffusion of H in amorphous Ru₅₀Ta₅₀", "host": "amorphous Ru₅₀Ta₅₀", "guest": "H", "method": "Plane-wave PAW DFT in VASP 6.6.1, as means over periodic cells of 100 to 120 atoms that learned potentials quenched. The learned potential PET-MAD-S 1.6 mapped the guest's sites and hops. r²SCAN chose among them, and relaxed the lowest site and the highest saddle. PBEsol and RPBE are single points on those structures, scaled to their own volumes of the host, and may themselves prefer others. The searches, relaxations and vibrations used 400 eV, the k-point (¼, ¼, ¼), Gaussian smearing of 0.15 eV and, for most elements, cheaper PAW files. The final single points used 500 eV, a shifted 2×2×2 mesh and smearing of 0.1 eV, extrapolated to none, with the files H_GW, Ru_pv, Ta_pv. Atoms were moved without spin. r²SCAN's final run was repeated from starting moments for the glass alone, and for another structure if that or a rough test of its own gained over 0.01 eV. The lower counts, and the other methods have no spin. r²SCAN favours moments, so a few μB in a cell needn't mean that the real glass is magnetic. The potential's own forces on the glass alone were subtracted from it, and we added weak springs against the glass's rearrangements, which it puts too low. Sites and tops were ranked by DFT's single points, less the potential's estimate of their further relaxation, and it also chose the steps of DFT's relaxations. The highest saddle was converged on DFT's forces, has a negative curvature along its mode, and was relaxed to both sides. The energies of the other sites and tops are r²SCAN's single points at structures that the potential relaxed, and so are too high, and can lie over the converged saddle. The chain's neighbours and jumps are all the potential's, and its sample of places is spread evenly over the potential's ranking.", "lab_check": "Its check against measurements missed. With zero-point terms, the main method's activation energies for H's hops in Pd–Si, Pd–Cu–Si and Fe–Ni–B were off by +32, +43 and −3%, or 26% on average, for a mark of 25% that was set beforehand. Four of those six measurements are of local hops, and against the two of long-range diffusion ours are about 50 and 80% too high. Near room temperature D was too low in all four glasses, by about 4 times (Fe–Ni–B), 30 (Pd–Si), several hundred or more (Ni–P) and 10⁵ (Ni–Zr, whose samples had less Zr and a few per cent of H). As effective barriers those are 34% too high on average, for the same mark, and their differences between the glasses were worse than a guess of none. In Pd–Si, r²SCAN's solution energy matched one that we derived from an isotherm, which is unsure by about 30%, while PBEsol's was 140% deeper and RPBE's about zero. The measured Fe–Ni glasses mostly had P or Mo too. A sample's H may fill its deepest sites, and against heavily loaded Ni–Zr and Ti–Ni our activation energies are about 70% higher.", "known_errors": "Six cells with H, O or F were repeated in r²SCAN in four ways: on a 3×3×3 mesh, at 600 eV with more exact PAW files, relaxed on the final settings, and in a second program (our DFT code). The activation energy of diffusion moved by at most 0.08 eV or 6%, and the solution energy by at most 0.03 eV or 14% for H, and 0.11 eV or 3% for O and F. The search can err by more. A harder map, from another seed, changed neither energy in three cells with H. In six with O or F it left the solution energy alone, and changed the activation energy by −7 to +3%, or once by −13% through a fall of the glass's own. In three with Cl it moved the solution energy by −0.9 to +0.2 eV (up to 70%), and the activation energy by −8 to +39%. Relaxing four more sites in DFT gave a lower total energy in 2 of 12 cells with O or F, by 8 and 24% of the activation energy, perhaps through falls of the glass's own. No other guest had these tests. They came before a further search, with the guest in each host atom's place, which a cell names if it had it. Between the cells of one glass, the activation energy of diffusion has a standard deviation of about 15%. The solution energy's is 0.06 eV for H in alloys and 0.2 eV in nitrides and carbides (of a typical 0.4 eV), 0.2 to 0.3 eV for N, O and F (about 10%), 0.3 to 0.4 eV for B, C and Cl (35 to 50%), and 0.2, 0.45 and 0.7 eV for He, S and Ar (about 20%). Br's is 0.7 eV, as large as its typical value. A smaller difference between two hosts may be chance.", "the_host": {"cells": "3 periodic cells with no surface, chosen from four or five for a low energy and no strong Bragg peak, though so small a cell can be partly ordered or demixed. Learned potentials quenched them from the melt (NEP89, under 1 GPa, at about 9 K/ps; PET-MAD-S 1.6 at about 60 and 70 K/ps). The learned PET-MAD-S 1.6 annealed each briefly and kept whichever of 550 or more local disturbances, swaps of unlike atoms among them, lowered it, and r²SCAN relaxed it to about zero stress, in our DFT code, which also gave its density and modulus. Such a glass can still settle further, and a deposited film can be more porous, less pure or crystalline.", "atoms_in_a_cell": {"Ru": 50, "Ta": 50}, "density_g_cm3": 14.5, "rough_bulk_modulus_GPa": 250.0}, "definitions": "The guest is one added, neutral atom in a cell of fixed size. No atom is taken out, so a slow reaction with the film could end lower. Its solution energy is that of the lowest site found, over the glass and one atom's share of H₂ gas, in the same method. The activation energy of permeation is that of the highest saddle on the lowest chain of hops found that repeats without end, in whichever direction is easiest, from the same zero, and can be negative. That of diffusion is the difference of the two. Both are for a dilute guest that has found the lowest site, with no pores, surfaces or other guests, and none of the three includes vibrations. A chain restores the glass once in each period, so any easier way that leaves it changed, as by trading places with its atoms, is missed. Sites at which the potential shows that the glass has had a fall of its own aren't used. Where DFT still finds that the glass's moves at the site or the saddle lower it without the guest, that energy counts from the lower glass. The guest's own damage can hide such a fall, and none is taken out of the total energies of the chain and the other places. Vibrations are the guest's own, harmonic, with the host held, and at the saddle the two highest count. All three can be real there, since the unstable mode also moves the host. A zero-point term is to be added to its energy. D can be off by several orders of magnitude, and by most when cold. It's the chain's mean squared jump times the quantum harmonic rate from the lowest site over the highest saddle, with no tunnelling, no other sites filled and no other saddles. Its mean over the cells is geometric. A partial volume comes from the rise in pressure and the host's rough bulk modulus, and so does the estimated change at a relaxed volume, which isn't included in any value. Neighbours are at most 15% farther than the nearest atom, or 28% once each distance is divided by the sum of the two covalent radii. atoms_near gives the x, y and z from the guest, in Å, of the atoms within 3.4 Å. Charges are Bader's.", "means_over_the_cells": {"solution_energy_eV": {"r²SCAN": -0.34, "PBEsol": -0.46, "RPBE": -0.16}, "activation_energy_of_permeation_eV": {"r²SCAN": 0.22, "PBEsol": 0.09, "RPBE": 0.35}, "activation_energy_of_diffusion_eV": {"r²SCAN": 0.55, "PBEsol": 0.55, "RPBE": 0.5}, "zero-point_terms_eV": {"r²SCAN": {"solution_energy": 0.09, "activation_energy_of_permeation": 0.08, "activation_energy_of_diffusion": -0.01}}, "log10_of_D_in_m²_per_s": {"25 °C": {"r²SCAN": -16.0, "PBEsol": -16.0, "RPBE": -15.2, "spread": 0.8}, "100 °C": {"r²SCAN": -14.1, "PBEsol": -14.1, "RPBE": -13.4, "spread": 0.6}, "400 °C": {"r²SCAN": -10.6, "PBEsol": -10.6, "RPBE": -10.3, "spread": 0.4}}, "log10_of_the_ideal_gas's_pressure_in_bar_that_half_fills_the_lowest_site": {"25 °C": {"r²SCAN": -3.0, "PBEsol": -7.2, "RPBE": 3.0, "spread": 10.2}, "100 °C": {"r²SCAN": -1.0, "PBEsol": -4.4, "RPBE": 3.8, "spread": 8.2}, "400 °C": {"r²SCAN": 2.6, "PBEsol": 0.8, "RPBE": 5.3, "spread": 4.5}}}, "methods_agree_on_the_sign_of": {"solution_energy": true, "activation_energy_of_permeation": true}, "methods'_spread_as_a_%_of_the_activation_energy_of_diffusion": 9, "by_cell": {"cell 1": {"search": "On the potential, 414 starts, 100 shakes of the lower sites and 816 rough paths gave sites at 270 places over 1 Å apart, and 107 saddles. No saddles were found to join 5 of the paths that were refined, which count by their highest points.", "solution_energy_eV": {"r²SCAN": -0.31, "PBEsol": -0.44, "RPBE": -0.14}, "activation_energy_of_permeation_eV": {"r²SCAN": 0.31, "PBEsol": 0.17, "RPBE": 0.43}, "activation_energy_of_diffusion_eV": {"r²SCAN": 0.62, "PBEsol": 0.61, "RPBE": 0.57}, "r²SCAN": {"lowest_site": {"neighbours_Å": "Ta 1.96, Ta 1.96, Ta 1.98, Ta 1.98", "charge_e": -0.66, "cell's_moment_μB": {"with_the_guest": 0.0, "glass_alone": 0.0}, "wavenumbers_per_cm": "1089, 1270, 1327", "partial_volume_Å³": 2.1, "estimated_change_at_a_relaxed_volume_eV": -0.02, "host's_largest_move_Å": "Ta 0.11", "without_the_guest": "the glass relaxes back", "atoms_near": "Ta 1.42 1.30 0.38; Ta 0.17 -1.91 0.43; Ta -1.44 0.34 1.32; Ta -0.08 0.27 -1.96; Ru -2.33 -1.02 -1.09; Ru -0.76 2.92 -0.24; Ru 2.70 -1.41 0.42; Ta 1.15 -0.45 2.94; Ru 0.09 2.19 2.34; Ru 1.50 -2.01 -2.02; Ru 2.57 0.69 -1.89"}, "highest_saddle": {"neighbours_Å": "Ta 1.83, Ta 1.85, Ta 1.88", "charge_e": -0.61, "cell's_moment_μB": {"with_the_guest": 0.0, "glass_alone": 0.0}, "wavenumbers_per_cm": "714i, 1619, 1791", "partial_volume_Å³": 2.7, "estimated_change_at_a_relaxed_volume_eV": -0.02, "host's_largest_move_Å": "Ta 0.11", "without_the_guest": "the glass relaxes back", "atoms_near": "Ta 1.74 -0.20 -0.53; Ta -0.31 1.27 1.32; Ta -1.43 -0.96 -0.75; Ru -0.67 1.11 -1.93; Ru 0.35 -1.09 2.09; Ru -2.68 1.28 0.09; Ru 1.02 2.81 -0.68; Ta 0.70 -2.99 -0.04; Ru 1.19 -1.13 -2.65"}, "total_energies_over_the_lowest_site's_on_the_searches'_settings_eV": {"an_even_sample_of_the_places": [["2 Ru, 2 Ta", 0.15], ["3 Ru, 3 Ta", 0.21], ["1 Ru, 3 Ta", 0.39], ["3 Ru, 2 Ta", 0.51], ["2 Ru, 2 Ta", 0.39], ["2 Ru, 2 Ta", 0.46], ["3 Ru, 3 Ta", 0.58], ["2 Ru, 2 Ta", 0.66], ["2 Ru, 2 Ta", 0.67], ["1 Ru, 3 Ta", 0.85]], "one_period_of_the_chain": [{"from": "1 Ru, 3 Ta", "site_eV": 0.46, "jump_Å": 1.3, "through": "3 Ta", "converged_saddle_eV": 0.64}, {"from": "1 Ru, 3 Ta", "site_eV": 0.37, "jump_Å": 0.8, "saddle": "none on the potential"}, {"from": "1 Ru, 3 Ta", "site_eV": 0.24, "jump_Å": 1.6, "through": "1 Ru, 2 Ta", "top_eV": 0.4}, {"from": "2 Ru, 3 Ta", "site_eV": 0.11, "jump_Å": 1.8, "through": "2 Ru, 2 Ta", "top_eV": 0.17}, {"from": "2 Ru, 2 Ta", "site_eV": 0.15, "jump_Å": 0.8, "through": "2 Ru, 3 Ta", "top_eV": 0.17}, {"from": "2 Ru, 2 Ta", "site_eV": 0.16, "jump_Å": 1.7, "through": "1 Ru, 2 Ta", "top_eV": 0.52}, {"from": "2 Ru, 2 Ta", "site_eV": 0.28, "jump_Å": 1.0, "through": "2 Ru, 3 Ta", "top_eV": 0.28}, {"from": "2 Ru, 3 Ta", "site_eV": 0.22, "jump_Å": 1.0, "through": "2 Ru, 3 Ta", "top_eV": 0.24}, {"from": "2 Ru, 2 Ta", "site_eV": 0.2, "jump_Å": 1.7, "through": "1 Ru, 2 Ta", "top_eV": 0.45}, {"from": "1 Ru, 3 Ta", "site_eV": 0.23, "jump_Å": 0.8, "through": "1 Ru, 3 Ta", "top_eV": 0.23}, {"from": "1 Ru, 3 Ta", "site_eV": 0.18, "jump_Å": 1.0, "through": "2 Ru, 3 Ta", "top_eV": 0.35}, {"from": "1 Ru, 3 Ta", "site_eV": 0.31, "jump_Å": 1.2, "through": "1 Ru, 2 Ta", "top_eV": 0.43}, {"from": "2 Ru, 2 Ta", "site_eV": 0.29, "jump_Å": 1.5, "through": "2 Ru, 2 Ta", "top_eV": 0.41}, {"from": "3 Ru, 2 Ta", "site_eV": 0.12, "jump_Å": 1.2, "through": "2 Ru, 2 Ta", "top_eV": 0.18}, {"from": "3 Ru, 2 Ta", "site_eV": 0.17, "jump_Å": 2.2, "through": "2 Ru, 1 Ta", "top_eV": 0.59}, {"from": "3 Ru, 2 Ta", "site_eV": 0.37, "jump_Å": 1.2, "saddle": "none on the potential"}, {"from": "3 Ru, 3 Ta", "site_eV": 0.26, "jump_Å": 1.1, "through": "3 Ru, 3 Ta", "top_eV": 0.3}, {"from": "2 Ru, 2 Ta", "site_eV": 0.27, "jump_Å": 0.9, "through": "3 Ru, 2 Ta", "top_eV": 0.28}, {"from": "2 Ru, 2 Ta", "site_eV": 0.15, "jump_Å": 1.4, "saddle": "none on the potential"}, {"from": "2 Ru, 2 Ta", "site_eV": 0.39, "jump_Å": 1.3, "through": "1 Ru, 2 Ta", "top_eV": 0.55}, {"from": "1 Ru, 3 Ta", "site_eV": 0.27, "jump_Å": 1.1, "through": "3 Ta", "top_eV": 0.42}, {"from": "4 Ta", "site_eV": 0.27, "jump_Å": 1.2, "through": "3 Ta", "top_eV": 0.33}, {"from": "4 Ta", "site_eV": 0.02, "jump_Å": 2.2, "through": "1 Ru, 2 Ta", "top_eV": 0.64}, {"from": "1 Ru, 3 Ta", "site_eV": 0.35, "jump_Å": 2.1, "through": "1 Ru, 3 Ta", "rough_path's_top_eV": 0.35}, {"from": "1 Ru, 3 Ta", "site_eV": 0.3, "jump_Å": 0.6, "saddle": "none on the potential"}, {"from": "1 Ru, 3 Ta", "site_eV": 0.17, "jump_Å": 2.0, "through": "1 Ru, 2 Ta", "top_eV": 0.6}, {"from": "2 Ru, 2 Ta", "site_eV": 0.27, "jump_Å": 1.4, "through": "2 Ru, 1 Ta", "top_eV": 0.51}, {"from": "2 Ru, 2 Ta", "site_eV": 0.38, "jump_Å": 1.4, "through": "2 Ru, 1 Ta", "top_eV": 0.63}, {"from": "2 Ru, 2 Ta", "site_eV": 0.41, "jump_Å": 0.9, "through": "1 Ru, 3 Ta", "top_eV": 0.48}]}}}, "cell 2": {"search": "On the potential, 423 starts, 100 shakes of the lower sites and 656 rough paths gave sites at 262 places over 1 Å apart, and 86 saddles. No saddles were found to join 4 of the paths that were refined, which count by their highest points.", "solution_energy_eV": {"r²SCAN": -0.23, "PBEsol": -0.36, "RPBE": -0.06}, "activation_energy_of_permeation_eV": {"r²SCAN": 0.2, "PBEsol": 0.11, "RPBE": 0.34}, "activation_energy_of_diffusion_eV": {"r²SCAN": 0.43, "PBEsol": 0.47, "RPBE": 0.4}, "r²SCAN": {"lowest_site": {"neighbours_Å": "Ta 1.95, Ta 1.98, Ta 1.99, Ta 2.03", "charge_e": -0.67, "cell's_moment_μB": {"with_the_guest": 0.0, "glass_alone": 0.0}, "wavenumbers_per_cm": "1086, 1189, 1295", "partial_volume_Å³": 2.0, "estimated_change_at_a_relaxed_volume_eV": -0.02, "host's_largest_move_Å": "Ta 0.07", "without_the_guest": "the glass relaxes back", "atoms_near": "Ta 0.95 1.68 0.23; Ta -1.67 0.11 1.05; Ta 1.43 -1.15 0.75; Ta -0.24 -0.50 -1.96; Ru -0.64 -2.65 -0.56; Ru -1.31 2.00 -1.47; Ru 1.16 0.56 2.70; Ta 2.79 0.15 -1.48; Ta -0.73 -2.56 2.09"}, "highest_saddle": {"neighbours_Å": "Ta 1.79, Ta 1.81, Ta 1.82", "charge_e": -0.63, "cell's_moment_μB": {"with_the_guest": 0.0, "glass_alone": 0.0}, "wavenumbers_per_cm": "585i, 1767, 1948", "partial_volume_Å³": 3.4, "estimated_change_at_a_relaxed_volume_eV": -0.03, "host's_largest_move_Å": "Ta 0.11", "without_the_guest": "the glass relaxes back", "atoms_near": "Ta 1.37 -1.06 -0.44; Ta -0.99 0.89 -1.23; Ta -0.16 0.50 1.74; Ru -1.09 -1.90 1.46; Ru -1.04 -2.21 -1.10; Ru -1.21 2.53 0.76; Ta 1.58 2.46 -0.49; Ta -3.07 -0.60 0.18; Ru 1.93 0.13 -2.65"}, "total_energies_over_the_lowest_site's_on_the_searches'_settings_eV": {"an_even_sample_of_the_places": [["4 Ta", 0.18], ["3 Ru, 2 Ta", 0.28], ["1 Ru, 3 Ta", 0.41], ["1 Ru, 4 Ta", 0.43], ["3 Ru, 1 Ta", 0.48], ["2 Ru, 2 Ta", 0.43], ["1 Ru, 3 Ta", 0.5], ["1 Ru, 3 Ta", 0.61], ["2 Ru, 2 Ta", 0.67], ["2 Ru, 2 Ta", 0.88]], "one_period_of_the_chain": [{"from": "2 Ru, 4 Ta", "site_eV": 0.18, "jump_Å": 2.0, "through": "3 Ta", "converged_saddle_eV": 0.49}, {"from": "4 Ta", "site_eV": 0.08, "jump_Å": 2.4, "through": "3 Ta", "rough_path's_top_eV": 0.33}, {"from": "1 Ru, 3 Ta", "site_eV": 0.11, "jump_Å": 1.2, "through": "3 Ta", "top_eV": 0.35}, {"from": "1 Ru, 3 Ta", "site_eV": 0.27, "jump_Å": 1.9, "through": "1 Ru, 2 Ta", "top_eV": 0.52}, {"from": "3 Ta", "site_eV": 0.13, "jump_Å": 1.3, "through": "3 Ta", "top_eV": 0.27}, {"from": "4 Ta", "site_eV": 0.07, "jump_Å": 0.9, "through": "4 Ta", "top_eV": 0.2}, {"from": "4 Ta", "site_eV": 0.17, "jump_Å": 1.2, "through": "3 Ta", "top_eV": 0.35}, {"from": "4 Ta", "site_eV": 0.1, "jump_Å": 0.9, "through": "5 Ta", "top_eV": 0.18}, {"from": "4 Ta", "site_eV": 0.11, "jump_Å": 1.6, "through": "3 Ta", "top_eV": 0.44}, {"from": "1 Ru, 4 Ta", "site_eV": 0.16, "jump_Å": 0.9, "through": "1 Ru, 4 Ta", "top_eV": 0.28}, {"from": "1 Ru, 4 Ta", "site_eV": 0.29, "jump_Å": 2.0, "through": "3 Ta", "top_eV": 0.49}]}}}, "cell 3": {"search": "On the potential, 422 starts, 100 shakes of the lower sites and 543 rough paths gave sites at 272 places over 1 Å apart, and 25 saddles. No saddles were found to join 2 of the paths that were refined, which count by their highest points.", "solution_energy_eV": {"r²SCAN": -0.46, "PBEsol": -0.58, "RPBE": -0.27}, "activation_energy_of_permeation_eV": {"r²SCAN": 0.14, "PBEsol": -0.01, "RPBE": 0.27}, "activation_energy_of_diffusion_eV": {"r²SCAN": 0.6, "PBEsol": 0.57, "RPBE": 0.54}, "r²SCAN": {"lowest_site": {"neighbours_Å": "Ta 1.95, Ta 1.97, Ta 1.98, Ta 2.08", "charge_e": -0.68, "cell's_moment_μB": {"with_the_guest": 0.0, "glass_alone": 0.0}, "wavenumbers_per_cm": "1143, 1221, 1253", "partial_volume_Å³": 1.9, "estimated_change_at_a_relaxed_volume_eV": -0.02, "host's_largest_move_Å": "Ta 0.09", "without_the_guest": "the glass relaxes back", "atoms_near": "Ta 0.59 -1.08 1.51; Ta 0.02 1.85 0.67; Ta -1.97 -0.25 0.02; Ta 1.39 -0.50 -1.46; Ru -0.62 -2.64 -0.78; Ru -0.92 -0.74 -2.90; Ta 2.73 1.69 -0.41; Ru 1.14 1.00 2.92; Ru -1.58 -1.85 2.23; Ru -1.64 2.73 -1.00; Ru 3.10 -0.57 1.16; Ta 0.62 2.03 -2.64"}, "highest_saddle": {"neighbours_Å": "Ru 1.74, Ta 1.88, Ta 1.90", "charge_e": -0.46, "cell's_moment_μB": {"with_the_guest": 0.0, "glass_alone": 0.0}, "wavenumbers_per_cm": "535i, 1410, 1713", "partial_volume_Å³": 2.9, "estimated_change_at_a_relaxed_volume_eV": -0.02, "host's_largest_move_Å": "Ru 0.22", "without_the_guest": "the glass relaxes back", "atoms_near": "Ru 1.09 -0.87 1.05; Ta 0.88 1.04 -1.29; Ta -1.81 0.38 -0.44; Ru -0.10 -2.08 -1.20; Ta -0.91 0.24 2.49; Ru -1.40 -1.96 1.16; Ru -0.77 2.67 0.13; Ru 3.15 0.60 -0.14; Ta 2.51 -2.04 -0.83; Ta -0.84 -0.51 -3.25"}, "total_energies_over_the_lowest_site's_on_the_searches'_settings_eV": {"an_even_sample_of_the_places": [["2 Ru, 2 Ta", 0.23], ["2 Ru, 3 Ta", 0.52], ["1 Ru, 3 Ta", 0.69], ["2 Ru, 2 Ta", 0.56], ["3 Ru, 2 Ta", 0.67], ["1 Ru, 3 Ta", 0.72], ["2 Ru, 2 Ta", 0.8], ["3 Ru, 2 Ta", 0.92], ["3 Ru, 1 Ta", 0.95], ["2 Ru, 2 Ta", 0.98]], "one_period_of_the_chain": [{"from": "2 Ru, 2 Ta", "site_eV": 0.48, "jump_Å": 1.6, "through": "1 Ru, 2 Ta", "converged_saddle_eV": 0.63}, {"from": "2 Ru, 3 Ta", "site_eV": 0.45, "jump_Å": 1.4, "through": "2 Ru, 3 Ta", "top_eV": 0.6}, {"from": "2 Ru, 3 Ta", "site_eV": 0.49, "jump_Å": 1.2, "through": "1 Ru, 2 Ta", "top_eV": 0.6}, {"from": "2 Ru, 3 Ta", "site_eV": 0.47, "jump_Å": 1.0, "through": "2 Ru, 4 Ta", "top_eV": 0.58}, {"from": "2 Ru, 3 Ta", "site_eV": 0.53, "jump_Å": 1.8, "through": "2 Ru, 3 Ta", "rough_path's_top_eV": 0.56}, {"from": "1 Ru, 3 Ta", "site_eV": 0.28, "jump_Å": 1.5, "through": "1 Ru, 2 Ta", "top_eV": 0.41}, {"from": "4 Ta", "site_eV": 0.25, "jump_Å": 1.1, "through": "3 Ta", "top_eV": 0.32}, {"from": "4 Ta", "site_eV": 0.2, "jump_Å": 1.2, "through": "3 Ta", "top_eV": 0.47}, {"from": "4 Ta", "site_eV": 0.41, "jump_Å": 1.7, "through": "3 Ta", "top_eV": 0.53}, {"from": "4 Ta", "site_eV": 0.01, "jump_Å": 1.1, "through": "3 Ta", "top_eV": 0.35}, {"from": "3 Ta", "site_eV": 0.35, "jump_Å": 1.4, "through": "3 Ta", "top_eV": 0.4}, {"from": "4 Ta", "site_eV": 0.17, "jump_Å": 1.6, "through": "3 Ta", "top_eV": 0.53}, {"from": "4 Ta", "site_eV": 0.27, "jump_Å": 1.2, "through": "3 Ta", "top_eV": 0.59}, {"from": "4 Ta", "site_eV": 0.42, "jump_Å": 1.0, "through": "3 Ta", "top_eV": 0.47}, {"from": "4 Ta", "site_eV": 0.35, "jump_Å": 1.4, "through": "3 Ta", "top_eV": 0.64}, {"from": "1 Ru, 3 Ta", "site_eV": 0.45, "jump_Å": 1.0, "through": "1 Ru, 2 Ta", "top_eV": 0.57}]}}}}, "run_times": ["r²SCAN relaxation of the glass alone, in VASP, 3 runs (100 atoms): 565 to 875 s each on 16 vCPUs (AMD EPYC, Intel Xeon).", "a map of the guest's sites and hops on the learned potential PET-MAD-S 1.6, 3 runs (101 atoms): 2,664 to 5,356 s each on 32 vCPUs (AMD EPYC, Intel Xeon).", "r²SCAN single points, relaxations and vibrations at the guest's sites, in VASP, 3 runs (101 atoms): 1,696 to 2,927 s each on 32 vCPUs (AMD EPYC, Intel Xeon).", "final r²SCAN single point without spin, in VASP, 9 runs (100 to 101 atoms): 1,469 to 2,926 s each on 32 vCPUs (AMD EPYC, Intel Xeon).", "final r²SCAN single point with spin, in VASP, 3 runs (100 atoms): 2,612 to 4,327 s each on 32 vCPUs (AMD EPYC, Intel Xeon).", "r²SCAN single points with and without spin, in VASP, 6 runs (101 atoms): 597 to 985 s each on 16 vCPUs (AMD EPYC, Intel Xeon).", "final PBEsol single point without spin, in VASP, 9 runs (100 to 101 atoms): 549 to 1,028 s each on 32 vCPUs (AMD EPYC, Intel Xeon).", "final RPBE single point without spin, in VASP, 9 runs (100 to 101 atoms): 446 to 981 s each on 32 vCPUs (AMD EPYC, Intel Xeon).", "r²SCAN relaxation of the glass with its guest taken out, in VASP, 6 runs (100 atoms): 359 to 732 s each on 16 vCPUs (AMD EPYC).", "r²SCAN single points, saddles and vibrations along the guest's chains of hops, in VASP, 3 runs (101 atoms): 2,542 to 8,775 s each on 32 vCPUs (AMD EPYC, Intel Xeon).", "r²SCAN single points of the guest's gas or crystal, in VASP (2 atoms): 302 s on 16 vCPUs (AMD EPYC).", "PBEsol single points of the guest's gas or crystal, in VASP (2 atoms): 202 s on 16 vCPUs (AMD EPYC).", "RPBE single points of the guest's gas or crystal, in VASP (2 atoms): 217 s on 16 vCPUs (AMD EPYC)."]}